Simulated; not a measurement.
{"formula": "Ca(N2H4)2(BH4)2", "space_group": "C2/m", "property": "dielectric response", "method": {"name": "r²SCAN perturbation theory for the field, and r²SCAN+rVV10 finite displacements for the vibrations, at 0 K", "program": "dft"}, "notes": ["Harmonic stretches of bonds to H lie several per cent above the real ones.", "Any group that turns in the real crystal, and would add to the static permittivity, is held here in one orientation.", "The indices and the reflectance, at normal incidence, hold well below the gap and above the vibrations, and the polarisability is by Clausius and Mossotti's relation. A single permittivity is a mean over directions, and the single index and the reflectance follow from the mean electronic permittivity. The principal indices are listed lowest first, and the birefringence is their spread.", "Tensors have x along a and y in the plane of a and b, and a Born tensor is that of the atom at its site's listed position, with a row for each direction of the field. An element's sites are numbered in the structure's order.", "The listed frequencies are harmonic, at Γ and transverse, with each degenerate set given once. Stability away from Γ wasn't calculated.", "The remaining notes are on the crystal's structure and ground state.", "The gap in r²SCAN+rVV10 is typically 20 to 30% too narrow, by our tests."], "caution": "Some of these results are doubtful; see the notes after them.", "values": {"static_permittivity": 5.34, "electronic_permittivity": 2.63, "ionic_permittivity": 2.71, "refractive_index": 1.62, "principal_refractive_indices": [1.608, 1.611, 1.644], "birefringence": 0.036, "reflectance_below_the_gap": 0.056, "electronic_polarisability_Å3_per_formula_unit": 15.1, "static_permittivity_tensor": [[5.34, 0, -0.24], [0, 4.92, 0], [-0.24, 0, 5.75]], "electronic_permittivity_tensor": [[2.7, 0, -0.01], [0, 2.59, 0], [-0.01, 0, 2.6]], "born_charges_e": [{"site": "Ca", "mean": 2.14, "tensor": [[2.41, 0, -0.12], [0, 1.88, 0], [-0.02, 0, 2.14]]}, {"site": "B", "mean": 0.22, "tensor": [[0.23, 0, -0.04], [0, 0.17, 0], [-0.01, 0, 0.28]]}, {"site": "N", "mean": -0.55, "tensor": [[-0.37, -0.03, 0], [0.09, -0.62, -0.17], [-0.12, -0.03, -0.65]]}, {"site": "H1", "mean": -0.34, "tensor": [[-0.26, 0, 0.12], [0, -0.21, 0], [0.15, 0, -0.55]]}, {"site": "H2", "mean": -0.33, "tensor": [[-0.43, 0, -0.27], [0, -0.18, 0], [-0.25, 0, -0.37]]}, {"site": "H3", "mean": 0.3, "tensor": [[0.26, -0.06, 0.07], [-0.02, 0.3, -0.03], [0.07, 0, 0.32]]}, {"site": "H4", "mean": 0.29, "tensor": [[0.2, -0.1, 0], [-0.06, 0.39, -0.03], [0.07, -0.08, 0.3]]}, {"site": "H5", "mean": -0.36, "tensor": [[-0.46, 0.2, 0.05], [0.2, -0.44, -0.06], [0.03, -0.04, -0.18]]}], "infrared_active_frequencies_cm-1": [89, 167, 176, 204, 211, 236, 281, 315, 325, 325, 420, 504, 551, 956, 1068, 1111, 1151, 1167, 1178, 1241, 1282, 1337, 1388, 1634, 1657, 2328, 2346, 2372, 2436, 3374, 3374, 3463, 3477], "permittivity_that_each_adds": [0.39, 0.71, 0.43, 0.06, 0.18, 0.22, 0.0, 0.03, 0.04, 0.27, 0.17, 0.01, 0.07, 0.01, 0.0, 0.01, 0.01, 0.02, 0.01, 0.0, 0.01, 0.0, 0.0, 0.0, 0.01, 0.01, 0.01, 0.01, 0.01, 0.0, 0.0, 0.0, 0.0], "other_optical_frequencies_cm-1": [55, 142, 149, 181, 207, 247, 269, 279, 316, 316, 375, 559, 581, 958, 1071, 1117, 1138, 1159, 1183, 1239, 1297, 1342, 1390, 1633, 1671, 2339, 2375, 2376, 2450, 3370, 3375, 3463, 3475], "highest_polar_longitudinal_frequency_cm-1": 3485}, "structure": {"cell": {"a": 9.799, "b": 8.539, "c": 4.561, "beta": 109.42}, "sites": [["Ca", "2a", 0, 0, 0], ["B", "4i", 0.2877, 0, 0.0165], ["N", "8j", 0.0479, 0.2095, 0.4087], ["H", "4i", 0.2923, 0, 0.7516], ["H", "4i", 0.4087, 0, 0.2072], ["H", "8j", 0.0456, 0.3181, 0.3124], ["H", "8j", 0.1493, 0.1949, 0.5643], ["H", "8j", 0.224, 0.118, 0.0556]], "relaxed_in": "r²SCAN+rVV10", "starting_structure": "a calculated one from the Materials Cloud three-dimensional crystals database, as copied in the data set Massive Atomic Diversity"}, "ground_state": {"method": "r²SCAN+rVV10", "program": "dft", "energy_above_hull_meV_per_atom": 180, "magnetic_order": "none"}, "notes_on_the_results": {"notes": ["Of the 2.71 that the ions add to the mean permittivity, 0.71 comes from the vibration at 167 cm⁻¹ (kinetic energy 44% B, 25% H, 20% Ca and 12% N), 0.43 from that at 176 cm⁻¹ (40% B, 26% Ca, 22% H and 12% N) and 0.39 from that at 89 cm⁻¹ (32% Ca, 28% H, 27% N and 12% B). The polar vibrations' mean frequency, weighted by what each adds and taken over inverse squares, is 163 cm⁻¹.", "The lowest optical vibration's kinetic energy is 63% N and 28% H, and the highest one's 92% H.", "The lowest vibration at Γ, at 55 cm⁻¹, is too near zero to tell whether the crystal would distort.", "The structure's symmetry forbids piezoelectricity."], "on_the_method": {"known_error": "In our tests against measurements, in r²SCAN, electronic permittivities of main-group and closed-shell compounds were typically 4% too high (65 crystals), and static ones under 20 were 4% off (85, mostly measured at room temperature), but no tested crystal was molecular or hydrogen-bonded."}}, "run_times": {"this_property": ["r²SCAN+rVV10 finite-difference Γ-point phonons with their ground state (23 atoms, 60 k-points): 52 s on 16 vCPUs (AMD EPYC).", "r²SCAN DFPT permittivity and Born charges with their ground state (23 atoms, 60 k-points, further k-points of its own for the field's response): 10 s on 16 vCPUs (AMD EPYC).", "Together these used 17 vCPU-minutes."]}}